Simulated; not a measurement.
{"formula": "Tl2HgSnSe4", "space_group": "I-42m", "property": "orbital make-up of the electronic states", "method": {"name": "r²SCAN+rVV10, with Löwdin's projections of the states", "program": "our DFT code", "known_error": "In our tests on 61 crystals, our DFT code and VASP agreed within 0.05 eV on a centre and 1 point on a share nine times in ten, but another choice of orbitals often changes a share by 10 to 60% of itself, and typically moves a centre by 0.1 eV, or by 0.3 for an early metal's d and 0.7 for a metal's p."}, "notes": ["Our DFT code projects the states on free atoms' orbitals, made orthogonal by Löwdin's method, and our own script averages over energy, so counts and shares are approximate.", "A shell's centre is the mean energy of the middle 80% of its filled states, over all its element's atoms, and its marks are the means around their 10% and 90% points. Its count includes its share of the bonds, so a formally empty shell has one too.", "Energies are from the valence-band top, and states are counted down to −17 eV. A shell may have gaps between its marks, so its centre is a mean and needn't be a level. Weight in a distant band can pull a mark far out, and the centre too.", "The shares of the highest filled and the lowest empty state are means over any states that are degenerate with them. Those within 0.3 eV can differ, since a flatter band nearby can outweigh that state.", "The rest of the states lies in shells that aren't named, such as most elements' outer s, or in no orbital, as between the atoms. Most metals' empty p shells aren't projected on, so their neighbours' counts and shares take in part of that weight.", "These states are calculated without spin–orbit coupling, which would split Hg 5d, Se 4p, Sn 5p and Tl 6p.", "The remaining notes are on the crystal's structure and ground state.", "Without spin–orbit coupling, a narrow gap in r²SCAN+rVV10 of a compound of Sb, Te, Hg or Tl can be too wide as well as too narrow."], "structure": {"cell": {"a": 8.029, "c": 6.931}, "sites": [["Tl", "4c", 0, 0.5, 0], ["Hg", "2a", 0, 0, 0], ["Sn", "2b", 0, 0, 0.5], ["Se", "8i", 0.1749, 0.1749, 0.2681]], "relaxed_in": "r²SCAN+rVV10", "starting_structure": "a calculated one from the Materials Project"}, "values": {"filled_shells": {"Tl 6s": {"electrons_per_atom": 1.9, "centre_eV": -4.72, "lower_mark_eV": -6.6, "upper_mark_eV": -1.3}, "Tl 6p": {"electrons_per_atom": 1.0, "centre_eV": null, "lower_mark_eV": null, "upper_mark_eV": -1.6}, "Hg 5d": {"electrons_per_atom": 10.0, "centre_eV": -6.82, "lower_mark_eV": -7.2, "upper_mark_eV": -5.8}, "Sn 5s": {"electrons_per_atom": 1.3, "centre_eV": -8.3, "lower_mark_eV": -13.8, "upper_mark_eV": -6.0}, "Sn 5p": {"electrons_per_atom": 2.1, "centre_eV": null, "lower_mark_eV": null, "upper_mark_eV": -2.5}, "Se 4p": {"electrons_per_atom": 4.6, "centre_eV": -2.47, "lower_mark_eV": -5.9, "upper_mark_eV": -1.0}}, "shares_within_0.3_eV_of_the_valence_band_top_percent": {"Se 4p": 69, "Tl 6s": 27, "Tl 6p": 1, "Hg 5d": 1, "the rest": 2}, "shares_within_0.3_eV_of_the_conduction_band_bottom_percent": {"Tl 6p": 32, "Se 4p": 29, "Sn 5s": 15, "Sn 5p": 2, "the rest": 22}, "shares_of_the_highest_filled_state_percent": {"Se 4p": 70, "Tl 6s": 28, "Hg 5d": 1, "the rest": 1}, "shares_of_the_lowest_empty_state_percent": {"Se 4p": 31, "Tl 6p": 22, "Sn 5s": 19, "Sn 5p": 1, "the rest": 27}}, "ground_state": {"method": "r²SCAN+rVV10", "program": "our DFT code", "energy_above_hull_meV_per_atom": 0, "magnetic_order": "none"}, "notes_on_the_results": {"notes": ["Part of Tl 6p lies far down, among the s bands, which pull its lower mark down to −13.2 eV, and can pull its centre too, which comes out at −4.77 eV, so neither is given as a value.", "Part of Sn 5p lies far down, among the s bands, which pull its lower mark down to −13.0 eV, and can pull its centre too, which comes out at −5.64 eV, so neither is given as a value."]}, "run_times": {"this_property": ["Our DFT code, r²SCAN+rVV10 single point with density of states (8 atoms, 6×6×6 k-mesh, 11×11×11 k-mesh for the density of states): 24 s on 16 vCPUs (AMD EPYC)."]}}